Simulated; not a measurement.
{"material": "amorphous WO₃", "defect": "Sb in place of W", "method": "These results are calculated by density functional theory, in the hybrid HSE06 unless a key names another functional. The film is modelled by 6 periodic cells, with no surface, which were chosen from 7 for a low energy and a wide gap. First the learned potential PET-MAD-S 1.6 quenched them from the melt at about 70 K/ps, with springs to keep hot anions from pairing. r²SCAN then aged each by keeping whichever of over 100 local disturbances lowered it, and r²SCAN+rVV10 relaxed it to zero stress. Plain r²SCAN then relaxed its atoms once more. Each site is a random W atom of a cell. The film only relaxes about the defect, and isn't melted or annealed with it, so an impurity that was there during growth may be bonded otherwise. Our plane-wave PAW DFT code relaxed each charge at fixed volume and spin, first in r²SCAN (500 eV) from distorted starts and from the neighbouring charges' structures, and then in HSE06 (450 eV) from the best of those, at Γ. Spin–orbit coupling and zero-point motion are left out. Charged cells have Kumagai and Oba's correction, and vertical levels that of Gake et al., both in our own code, with the film's dielectric constants from perturbation theory in r²SCAN, at Γ in one to three of its cells.", "known_error": "In our tests, mostly on vacancies, H and main-group guests in oxides and nitrides, a site's thermodynamic level in HSE06 moved by 0.05 eV in VASP at the same structures (root mean square), by 0.2 in a cell four times as large, and by 0.2 with 60% more starts, which moved a mean of six sites by 0.1. Most hardly moved, and a few by 1 eV or more. Those starts moved HSE06's vertical levels by 0.4 eV, and formation energies in both HSE06 and r²SCAN by 0.2, apart from two sites in Si₃N₄. Where we compared them, HSE06's gaps of such cells lay from about 1.5 eV under measured ones (SiO₂ and AlN) to about 1 over (Nb₂O₅), so whether a level near an edge is in a real film's gap isn't settled.", "check_against_measurements": "In HSE06, eleven vertical levels in amorphous oxides were 0.9 eV from measured absorption, photoemission and detrapping energies (root mean square), which misses our bar of 0.6, though an absorption also has the attraction that these leave out. The error in a change was 1.2 eV, against 2.1 for predicting none. HSE06's thermodynamic levels in two silicate glasses failed against redox potentials in melts: under 80% of pairs were in order, and changes were worse than predicting none. A melt compensates each charge and these cells don't, and the errors follow the defect's charge, by about 1 eV for each unit.", "definitions": "A level is the Fermi level at which two relaxed charges are equal in energy, whatever barrier lies between them. A vertical level keeps the atoms of its first charge, and has no attraction between electron and hole. Each method's edges are its own highest filled and lowest empty levels of the same cell with nothing added. They can be tail states, and they and the film's own traps can lie on the miscoordinated atoms that a fast quench leaves. U is the level at which a charge gains an electron less that at which it loses one. It is given only at sites where every carrier is on or beside the defect, and the spin on the Sb changes in both steps with no bond between anions made or broken, so its mean needn't be the difference of the mean levels. A carrier counts as spread if under about half of it lies in a sphere of 15 atoms' volume. So small a cell can't hold a shallow, hydrogen-like state. A state with no unpaired electron is spin-restricted. Each method has its own state of each charge, which is the lowest that it found, except that one with a spread carrier has to be 0.7 eV lower to count, and one with a carrier trapped elsewhere 0.5 eV. Charges that weren't tried can be lower, as the film itself can trap further carriers. A bond is any contact within 0.45 Å of the covalent radii's sum that no third atom bridges at over 80°. Formation energies have the Fermi level at the method's own valence edge, and exchange atoms with rhombohedral Sb and bcc W. They leave out what the glass itself gained, where undoing the defect shows a gain. If the Sb held all the change, its formal valence would be the charge plus 6. An atom's spin or share is that in its Voronoi cell.", "charges_tried": ["0", "−1", "−2", "−3"], "site": "2 of 6", "place_angstrom": [1.84, 3.31, 7.85], "bonds_of_the_W_that_was_there_in_r2scan": "O at 1.69, O at 1.85, O at 1.87, O at 1.92, O at 2.01 Å", "the_host_cells_atoms_by_number_of_bonds_in_r2scan": {"O": {"1": 19, "2": 58, "3": 4}, "W": {"5": 15, "6": 12}}, "structure_before_relaxing_made_from_the_r2scan_host": {"lattice_angstrom": [[9.794, -2.125, -1.981], [-2.135, 13.825, -0.435], [-2.049, -0.356, 15.87]], "positions_angstrom": {"O1": [0.78, 3.39, 9.56], "O2": [3.49, 8.09, 4.12], "O3": [7.04, 2.74, 9.49], "O4": [1.78, 6.83, 13.03], "O5": [-0.27, 7.88, 4.5], "O6": [2.2, 2.24, 11.39], "O7": [0.36, 8.74, 12.01], "O8": [5.17, 2.15, 13.73], "O9": [0.74, 8.05, 9.53], "O10": [2.7, 1.98, 8.86], "O11": [0.16, 4.12, 12.23], "O12": [7.6, 4.04, 3.63], "O13": [1.6, 5.73, 10.34], "O14": [3.06, 12.86, 13.17], "O15": [6.7, 0.85, 7.59], "O16": [-3.79, 3.27, 6.78], "O17": [1.76, 8.35, 6.34], "O18": [1.14, 0.55, 2.62], "O19": [4.11, 7.85, 7.88], "O20": [4.82, 11.45, 7.98], "O21": [-0.67, 11.83, 12.25], "O22": [6.52, 8.84, 3.23], "O23": [2.65, 3.65, 4.34], "O24": [5.3, 9.58, 9.91], "O25": [6.31, 9.47, 0.43], "O26": [5.66, 7.58, 5.26], "O27": [7.62, 1.53, 2.69], "O28": [-0.51, 7.17, 7.31], "O29": [4.57, 9.78, -1.5], "O30": [6.61, 11.49, 11.21], "O31": [6.63, 1.05, 11.46], "O32": [2.16, 10.66, 11.9], "O33": [4.09, 12.03, 10.43], "O34": [2.71, 9.66, 9.32], "O35": [6.29, 10.6, 5.08], "O36": [6.04, -1.4, 5.83], "O37": [7.24, 10.96, 8.69], "O38": [0.91, 2.49, 6.71], "O39": [-0.95, 12.37, 6.04], "O40": [4.49, 6.76, 13.22], "O41": [4.12, 0.53, 11.91], "O42": [4.49, 6.75, 10.45], "O43": [-1.43, 12.28, 0.73], "O44": [1.27, 5.13, 7.83], "O45": [3.73, 10.32, 1.22], "O46": [3.11, 4.63, 12.0], "O47": [-1.84, 11.45, 8.54], "O48": [4.05, 9.77, 6.14], "O49": [-1.33, 9.64, 6.51], "O50": [4.67, 7.76, 1.75], "O51": [3.35, -2.22, 14.69], "O52": [6.8, 6.34, 3.0], "O53": [5.23, 2.81, 2.49], "O54": [-1.17, 12.67, 15.07], "O55": [3.34, 6.13, 5.99], "O56": [4.64, 10.45, 12.72], "O57": [8.07, -0.23, 9.7], "O58": [1.12, 7.19, -2.17], "O59": [-1.34, 3.92, 7.62], "O60": [4.84, 0.87, 9.53], "O61": [8.77, 12.58, -2.27], "O62": [6.22, 11.8, -0.82], "O63": [7.95, -0.48, 4.18], "O64": [2.14, -0.45, 10.26], "O65": [5.45, 3.62, 5.12], "O66": [0.21, 10.73, 9.99], "O67": [8.89, 9.77, 1.45], "O68": [9.02, -2.04, 2.27], "O69": [4.41, 5.65, 3.75], "O70": [6.64, -0.77, 1.62], "O71": [-0.5, 9.56, 14.3], "O72": [-0.48, 2.97, 0.3], "O73": [-2.44, 10.33, 10.89], "O74": [-2.66, 11.1, 14.05], "O75": [-1.06, 5.86, 9.65], "O76": [9.3, 0.35, 1.03], "O77": [1.97, 3.11, 1.66], "O78": [3.4, 3.76, 6.96], "O79": [1.06, 7.68, 15.47], "O80": [2.87, 8.23, 11.2], "O81": [6.25, 12.9, 6.28], "W82": [-1.37, 7.89, 5.78], "W83": [4.08, 8.39, 9.59], "W84": [7.8, 10.71, 0.57], "W85": [3.86, 4.46, 5.2], "W86": [0.3, 6.44, 8.84], "W87": [5.02, 11.34, 6.17], "W88": [3.14, 0.95, 10.46], "W89": [7.45, 0.43, 5.83], "W90": [0.37, 7.89, 13.74], "W91": [-0.54, 11.38, 13.96], "W92": [6.66, 1.11, 9.43], "W93": [7.64, 9.24, 4.65], "W94": [8.11, -0.36, 2.34], "W95": [3.12, 11.07, 13.69], "W96": [0.65, 2.07, 1.54], "W97": [-1.53, 11.64, 10.33], "W98": [1.44, 4.02, 11.14], "W99": [6.46, 2.58, 3.63], "W100": [1.38, 9.58, 10.7], "W101": [4.5, 9.05, 0.44], "W102": [3.37, 8.0, 5.96], "W103": [5.62, 11.82, 9.71], "W104": [3.34, 6.47, 12.02], "W105": [5.26, 7.28, 3.53], "W106": [-3.26, 12.57, 14.91], "W107": [5.8, 0.74, 13.03], "Sb108": [1.84, 3.31, 7.85]}}, "gap_in_hse06_ev": 3.94, "gap_in_r2scan_ev": 2.89, "levels": [{"charges": "0/−1", "above_valence_edge_in_hse06_ev": 1.07, "below_conduction_edge_in_hse06_ev": 2.87, "above_valence_edge_in_r2scan_ev": 0.31, "notes_on_hse06": ["Here the spin changes on the atoms beside the Sb, and hardly on the Sb itself."]}, {"charges": "−1/−2", "above_valence_edge_in_hse06_ev": 3.88, "below_conduction_edge_in_hse06_ev": 0.06, "above_valence_edge_in_r2scan_ev": 2.91}, {"charges": "−2/−3", "above_valence_edge_in_hse06_ev": 2.16, "below_conduction_edge_in_hse06_ev": 1.78, "above_valence_edge_in_r2scan_ev": 1.72}, {"charges": "−1/−3", "above_valence_edge_in_hse06_ev": 3.02, "below_conduction_edge_in_hse06_ev": 0.92, "above_valence_edge_in_r2scan_ev": 2.32}], "vertical_levels": [{"from_charge": "0", "to_charge": "−1", "above_valence_edge_in_hse06_ev": 3.66, "below_conduction_edge_in_hse06_ev": 0.28}, {"from_charge": "−2", "to_charge": "−1", "above_valence_edge_in_hse06_ev": 1.97, "below_conduction_edge_in_hse06_ev": 1.97}, {"from_charge": "−3", "to_charge": "−2", "above_valence_edge_in_hse06_ev": 0.27, "below_conduction_edge_in_hse06_ev": 3.67}], "u_by_charge_in_hse06_ev": {"−2": -1.72}, "states_in_hse06": [{"charge": "0", "unpaired_electrons": 1, "carriers": "on or beside the defect", "lowest_of_the_charges_tried_at_fermi_levels": "below 1.07 eV", "formation_energy_in_r2scan_ev": 5.73, "bonds_of_the_added_Sb": "O at 1.90, O at 1.95, O at 1.97, O at 1.99, O at 2.00, O at 2.11 Å", "atoms_with_most_spin": [{"atom": "O38", "spin": 0.97, "from_the_added_atom_angstrom": 1.9, "bonds": "Sb at 1.95 Å"}], "other_minima": [{"uncorrected_energy_over_this_in_hse06_ev": -0.17, "unpaired_electrons": 1, "carriers": "some trapped elsewhere in the film"}, {"uncorrected_energy_over_this_in_hse06_ev": -0.08, "unpaired_electrons": 1, "carriers": "some trapped elsewhere in the film"}, {"uncorrected_energy_over_this_in_hse06_ev": 0.74, "unpaired_electrons": 1}], "unpaired_electrons_tried_in_either_method": [1], "starts": {"HSE06": 4, "r²SCAN": 16}, "largest_force_ev_per_angstrom": 0.024, "relaxed_positions_of_atoms_that_moved_over_0.15_angstrom": {"O1": [0.48, 3.0, 9.75], "O2": [2.21, 7.88, 4.51], "O3": [7.67, 2.5, 9.07], "O5": [-0.38, 7.28, 5.08], "O6": [2.39, 2.33, 11.4], "O7": [0.42, 8.85, 12.13], "O8": [5.42, 2.3, 13.36], "O9": [0.49, 8.1, 9.71], "O10": [2.92, 2.63, 8.88], "O11": [0.28, 3.72, 12.52], "O12": [7.17, 3.79, 4.13], "O13": [2.65, 6.73, 9.31], "O14": [3.12, 12.95, 13.02], "O15": [6.89, 0.6, 7.36], "O16": [-3.73, 3.12, 6.86], "O17": [1.69, 7.58, 7.14], "O18": [1.14, 0.73, 2.53], "O19": [4.39, 7.89, 7.86], "O20": [4.76, 11.21, 7.88], "O22": [6.64, 8.51, 3.31], "O23": [1.84, 4.32, 3.88], "O24": [5.14, 9.62, 9.9], "O26": [4.88, 7.6, 4.95], "O28": [-0.73, 6.81, 7.8], "O31": [6.83, 1.06, 11.2], "O34": [2.61, 9.48, 9.31], "O35": [6.07, 10.08, 5.26], "O36": [6.04, -1.58, 5.74], "O37": [7.24, 10.73, 8.67], "O38": [0.98, 1.23, 7.27], "O39": [-0.95, 11.99, 6.27], "O40": [4.44, 6.58, 13.41], "O41": [4.32, 0.63, 11.62], "O42": [4.74, 6.88, 10.7], "O44": [1.19, 4.95, 7.87], "O46": [2.86, 4.88, 11.64], "O47": [-2.01, 11.04, 8.7], "O48": [3.5, 9.61, 6.07], "O49": [-1.52, 9.24, 6.83], "O52": [6.71, 6.01, 3.18], "O53": [5.11, 2.15, 2.3], "O55": [3.33, 5.82, 5.97], "O57": [8.11, -0.47, 9.5], "O59": [-0.79, 3.18, 7.48], "O60": [5.09, 1.2, 9.26], "O63": [7.75, -0.68, 3.93], "O64": [2.41, -0.01, 9.74], "O65": [4.6, 3.26, 4.62], "O67": [8.89, 10.09, 1.56], "O68": [8.96, -1.81, 2.14], "O69": [4.11, 5.61, 3.49], "O70": [6.62, -0.46, 1.26], "O72": [-0.43, 2.98, 0.06], "O73": [-2.56, 10.08, 11.13], "O75": [0.62, 5.49, 10.35], "O76": [9.25, 0.51, 0.82], "O77": [1.99, 3.19, 1.42], "O78": [2.38, 3.25, 6.27], "O80": [2.92, 8.28, 11.34], "O81": [6.25, 12.43, 6.09], "W82": [-1.53, 7.44, 6.28], "W83": [4.09, 8.23, 9.55], "W84": [7.81, 10.92, 0.58], "W85": [3.12, 4.29, 4.97], "W86": [0.94, 6.55, 8.88], "W87": [4.74, 10.93, 6.12], "W88": [3.38, 1.3, 10.16], "W89": [7.61, -0.06, 5.65], "W92": [6.92, 1.01, 9.15], "W93": [7.59, 8.89, 4.79], "W94": [8.03, -0.1, 2.09], "W95": [3.11, 11.23, 13.63], "W96": [0.67, 2.17, 1.34], "W97": [-1.66, 11.33, 10.46], "W98": [1.28, 3.84, 11.19], "W99": [6.06, 2.35, 3.68], "W101": [4.56, 9.2, 0.41], "W102": [3.02, 7.72, 5.97], "W103": [5.58, 11.62, 9.68], "W105": [5.21, 6.97, 3.29], "W107": [5.89, 0.82, 12.71], "Sb108": [1.26, 3.05, 7.91]}}, {"charge": "−1", "unpaired_electrons": 0, "lowest_of_the_charges_tried_at_fermi_levels": "above 1.07 eV and below 3.02 eV", "formation_energy_in_r2scan_ev": 6.03, "correction_included_in_hse06_ev": -0.01, "bonds_of_the_added_Sb": "O at 1.82, O at 1.88, O at 1.90, O at 2.01, O at 2.04 Å", "unpaired_electrons_tried_in_either_method": [0], "starts": {"HSE06": 1, "r²SCAN": 18}, "largest_force_ev_per_angstrom": 0.016, "relaxed_positions_of_atoms_that_moved_over_0.15_angstrom": {"O1": [1.54, 2.99, 8.12], "O2": [3.08, 8.01, 4.33], "O3": [7.79, 2.91, 9.6], "O4": [1.78, 6.66, 12.81], "O5": [-0.51, 8.24, 4.29], "O6": [2.76, 2.17, 10.16], "O7": [0.37, 8.62, 11.86], "O8": [5.15, 1.95, 13.61], "O9": [0.79, 7.99, 9.39], "O10": [3.98, -0.3, 8.73], "O11": [0.46, 3.68, 10.59], "O12": [7.44, 4.35, 3.53], "O13": [1.78, 5.5, 8.98], "O15": [7.01, 1.06, 7.7], "O16": [-3.66, 3.59, 7.06], "O17": [1.93, 7.75, 6.87], "O18": [0.96, 0.54, 2.76], "O19": [4.49, 8.15, 7.85], "O20": [4.68, 11.39, 8.16], "O22": [6.12, 9.15, 3.27], "O23": [2.55, 3.65, 5.68], "O24": [5.37, 9.6, 10.11], "O25": [6.13, 9.4, 0.45], "O26": [5.34, 7.73, 5.23], "O27": [7.59, 1.7, 2.9], "O28": [-0.7, 7.74, 7.09], "O29": [4.54, 9.67, -1.62], "O30": [6.7, 11.49, 11.33], "O31": [6.98, 1.16, 11.56], "O33": [4.2, 12.03, 10.59], "O35": [5.85, 10.46, 5.46], "O36": [5.81, -1.09, 6.17], "O38": [0.14, 2.44, 5.26], "O39": [-1.54, 12.85, 6.0], "O40": [4.46, 6.29, 13.06], "O41": [4.53, 0.2, 11.62], "O42": [4.59, 6.77, 10.34], "O44": [0.58, 5.47, 6.64], "O45": [3.48, 10.4, 0.87], "O46": [3.02, 4.66, 11.18], "O47": [-1.84, 11.61, 8.46], "O48": [3.45, 9.93, 6.2], "O49": [-1.55, 10.01, 6.25], "O50": [4.25, 7.93, 1.79], "O52": [6.52, 6.66, 2.85], "O53": [5.11, 2.83, 2.72], "O55": [3.81, 6.12, 6.37], "O58": [1.14, 7.11, -2.3], "O59": [-0.99, 3.49, 7.62], "O60": [5.3, 1.72, 9.68], "O61": [8.84, 12.53, -2.09], "O62": [6.09, 11.66, -0.78], "O63": [7.57, -0.52, 4.27], "O64": [2.07, -0.52, 10.6], "O65": [5.55, 3.89, 5.3], "O67": [8.62, 9.77, 1.56], "O68": [8.74, -2.03, 2.27], "O69": [4.2, 5.75, 3.61], "O70": [6.54, -0.48, 1.73], "O71": [-0.45, 9.44, 14.17], "O74": [-2.64, 11.04, 14.25], "O75": [-0.93, 5.92, 9.01], "O76": [9.03, 0.32, 0.9], "O77": [1.82, 3.13, 1.97], "O78": [4.3, 3.87, 7.87], "O79": [1.1, 7.52, 15.29], "O81": [6.06, 12.74, 6.35], "W82": [-1.61, 8.25, 5.56], "W84": [7.59, 10.73, 0.65], "W85": [4.11, 4.36, 6.25], "W86": [0.35, 6.67, 8.23], "W87": [4.62, 11.38, 6.39], "W88": [3.49, 0.46, 10.17], "W89": [7.38, 0.37, 6.02], "W90": [0.4, 7.79, 13.58], "W92": [7.02, 1.42, 9.6], "W93": [7.28, 9.49, 4.58], "W94": [8.03, -0.27, 2.5], "W96": [0.56, 2.07, 1.67], "W98": [1.91, 3.82, 9.78], "W99": [6.43, 2.8, 3.76], "W101": [4.34, 9.07, 0.32], "W103": [5.72, 11.84, 9.85], "W104": [3.34, 6.35, 11.81], "W105": [4.88, 7.3, 3.46], "W106": [-3.18, 12.57, 15.05], "W107": [5.92, 0.62, 12.94], "Sb108": [0.73, 3.6, 6.52]}}, {"charge": "−2", "unpaired_electrons": 1, "carriers": "on or beside the defect", "formation_energy_in_r2scan_ev": 8.95, "correction_included_in_hse06_ev": -0.01, "bonds_of_the_added_Sb": "O at 1.89, O at 1.98, O at 2.03, O at 2.10, O at 2.23 Å", "atoms_with_most_spin": [{"atom": "Sb108", "spin": 0.35}, {"atom": "O38", "spin": 0.26, "from_the_added_atom_angstrom": 1.9, "bonds": "Sb at 1.89, W at 2.11 Å"}, {"atom": "O44", "spin": 0.16, "from_the_added_atom_angstrom": 2.0, "bonds": "W at 1.86, Sb at 2.03 Å"}], "other_minima": [{"uncorrected_energy_over_this_in_hse06_ev": 1.0, "unpaired_electrons": 1}], "unpaired_electrons_tried_in_either_method": [1], "starts": {"HSE06": 2, "r²SCAN": 26}, "largest_force_ev_per_angstrom": 0.043, "relaxed_positions_of_atoms_that_moved_over_0.15_angstrom": {"O1": [1.54, 3.33, 7.89], "O2": [3.13, 8.08, 4.33], "O3": [7.85, 2.91, 9.68], "O4": [1.7, 6.65, 12.75], "O5": [-0.38, 8.31, 4.44], "O6": [2.77, 2.22, 9.93], "O8": [5.2, 1.98, 13.7], "O10": [4.06, -0.32, 8.8], "O11": [0.41, 3.62, 10.37], "O12": [7.6, 4.34, 3.48], "O13": [1.79, 5.7, 9.15], "O15": [7.02, 1.13, 7.72], "O16": [-3.66, 3.64, 7.04], "O17": [1.87, 7.96, 6.86], "O18": [0.97, 0.48, 2.77], "O19": [4.46, 8.17, 7.87], "O20": [4.71, 11.43, 8.18], "O22": [6.11, 9.16, 3.25], "O23": [2.65, 3.71, 5.43], "O24": [5.37, 9.61, 10.12], "O25": [6.14, 9.34, 0.41], "O26": [5.4, 7.78, 5.24], "O27": [7.72, 1.66, 2.95], "O28": [-0.85, 7.83, 7.25], "O29": [4.52, 9.67, -1.61], "O30": [6.7, 11.5, 11.34], "O31": [6.98, 1.16, 11.6], "O33": [4.21, 12.09, 10.62], "O35": [5.86, 10.56, 5.41], "O36": [5.79, -1.05, 6.23], "O38": [0.16, 2.08, 5.45], "O39": [-1.53, 12.87, 5.96], "O40": [4.36, 6.22, 13.02], "O41": [4.48, 0.33, 11.68], "O44": [0.65, 5.68, 6.8], "O45": [3.51, 10.35, 0.91], "O46": [2.97, 4.62, 11.14], "O47": [-1.83, 11.7, 8.46], "O48": [3.51, 9.99, 6.21], "O49": [-1.55, 10.08, 6.27], "O50": [4.28, 7.88, 1.8], "O52": [6.55, 6.64, 2.91], "O55": [3.74, 6.2, 6.35], "O59": [-1.02, 3.57, 7.58], "O60": [5.33, 1.78, 9.72], "O61": [8.83, 12.5, -2.07], "O62": [6.1, 11.63, -0.79], "O63": [7.5, -0.54, 4.31], "O64": [2.07, -0.42, 10.6], "O65": [5.66, 3.98, 5.18], "O67": [8.61, 9.7, 1.54], "O68": [8.71, -2.12, 2.27], "O69": [4.23, 5.78, 3.74], "O70": [6.6, -0.48, 1.74], "O73": [-2.32, 10.41, 10.74], "O74": [-2.64, 11.04, 14.22], "O75": [-0.95, 5.93, 9.1], "O76": [9.1, 0.3, 0.99], "O77": [1.85, 3.08, 1.98], "O78": [4.32, 3.89, 7.64], "O79": [1.1, 7.49, 15.29], "O80": [2.87, 8.12, 11.08], "O81": [6.07, 12.82, 6.37], "W82": [-1.56, 8.29, 5.63], "W84": [7.59, 10.67, 0.63], "W85": [4.15, 4.46, 6.04], "W86": [0.3, 6.72, 8.3], "W87": [4.65, 11.46, 6.41], "W88": [3.51, 0.53, 10.16], "W89": [7.4, 0.47, 6.02], "W90": [0.4, 7.81, 13.57], "W92": [7.05, 1.44, 9.62], "W93": [7.27, 9.54, 4.57], "W94": [8.07, -0.35, 2.58], "W96": [0.57, 2.04, 1.7], "W97": [-1.5, 11.8, 10.22], "W98": [1.87, 3.86, 9.59], "W99": [6.55, 2.82, 3.72], "W101": [4.35, 9.02, 0.33], "W102": [3.4, 8.1, 6.11], "W103": [5.72, 11.87, 9.87], "W104": [3.27, 6.3, 11.74], "W105": [4.92, 7.33, 3.52], "W107": [5.92, 0.63, 12.98], "Sb108": [0.68, 3.76, 6.15]}}, {"charge": "−3", "unpaired_electrons": 0, "carriers": "on or beside the defect", "lowest_of_the_charges_tried_at_fermi_levels": "above 3.02 eV", "formation_energy_in_r2scan_ev": 10.66, "correction_included_in_hse06_ev": -0.26, "bonds_of_the_added_Sb": "O at 1.89, O at 2.00, O at 2.02 Å", "unpaired_electrons_tried_in_either_method": [0, 2], "starts": {"HSE06": 2, "r²SCAN": 50}, "largest_force_ev_per_angstrom": 0.046, "relaxed_positions_of_atoms_that_moved_over_0.15_angstrom": {"O1": [1.14, 3.11, 8.15], "O2": [3.07, 8.1, 4.43], "O3": [7.75, 2.89, 9.47], "O4": [1.88, 6.63, 12.89], "O5": [-0.66, 8.09, 4.32], "O6": [2.76, 2.16, 10.08], "O7": [0.46, 8.61, 11.94], "O8": [5.22, 1.81, 13.59], "O9": [0.71, 8.08, 9.35], "O10": [3.82, -0.25, 8.6], "O11": [0.59, 3.8, 10.65], "O12": [7.31, 4.39, 3.82], "O13": [1.86, 5.65, 8.94], "O14": [3.17, 12.7, 13.17], "O15": [6.93, 0.93, 7.68], "O16": [-3.99, 3.47, 7.03], "O17": [1.96, 7.78, 6.96], "O18": [0.94, 0.51, 2.72], "O19": [4.53, 7.99, 7.98], "O20": [4.64, 11.6, 8.28], "O21": [-0.76, 11.74, 12.33], "O22": [5.99, 9.18, 3.43], "O23": [2.48, 3.66, 5.48], "O24": [5.39, 9.73, 10.08], "O25": [6.1, 9.34, 0.52], "O26": [5.28, 7.61, 5.34], "O27": [7.32, 1.82, 2.86], "O28": [-0.65, 7.84, 7.11], "O29": [4.48, 9.53, -1.58], "O30": [6.89, 11.45, 11.3], "O31": [7.0, 1.18, 11.5], "O32": [2.36, 10.36, 11.89], "O33": [4.43, 12.23, 10.81], "O34": [2.86, 9.61, 9.35], "O35": [5.96, 10.32, 5.76], "O36": [5.73, -1.29, 6.16], "O38": [-0.14, 2.8, 5.18], "O39": [-1.66, 12.94, 5.99], "O40": [4.53, 6.1, 13.19], "O41": [4.55, 0.15, 11.55], "O42": [4.86, 6.92, 10.6], "O43": [-1.43, 12.18, 0.86], "O44": [0.54, 5.46, 6.58], "O45": [3.47, 10.42, 0.88], "O46": [3.19, 4.72, 11.13], "O47": [-1.62, 11.6, 8.44], "O48": [3.57, 9.89, 6.39], "O49": [-1.58, 10.05, 6.21], "O50": [4.19, 7.95, 1.87], "O51": [3.38, -2.4, 14.58], "O52": [6.41, 6.64, 2.97], "O53": [4.93, 3.07, 2.91], "O54": [-1.05, 12.47, 15.16], "O55": [3.69, 6.03, 6.42], "O56": [4.82, 10.38, 12.74], "O57": [8.29, -0.24, 9.78], "O58": [1.25, 7.04, -2.31], "O59": [-1.43, 3.8, 7.5], "O60": [5.32, 1.62, 9.63], "O61": [8.92, 12.43, -2.11], "O62": [6.12, 11.46, -0.87], "O63": [7.51, -0.51, 4.21], "O64": [2.1, -0.5, 10.64], "O65": [5.42, 3.79, 5.62], "O67": [8.53, 9.76, 1.55], "O68": [8.69, -1.99, 2.19], "O69": [4.02, 5.78, 3.62], "O70": [6.59, -0.31, 1.62], "O71": [-0.42, 9.37, 14.22], "O72": [-0.31, 2.77, 0.09], "O73": [-2.31, 10.38, 10.73], "O74": [-2.62, 10.98, 14.19], "O75": [-0.87, 5.91, 8.91], "O76": [9.02, 0.31, 0.75], "O77": [1.79, 3.12, 1.93], "O78": [3.82, 3.79, 8.05], "O79": [1.07, 7.44, 15.41], "O80": [2.87, 7.96, 11.0], "O81": [6.05, 12.79, 6.23], "W82": [-1.67, 8.24, 5.66], "W83": [4.3, 8.44, 9.68], "W84": [7.56, 10.7, 0.55], "W85": [3.9, 4.29, 6.39], "W86": [0.45, 6.54, 8.08], "W87": [4.75, 11.48, 6.51], "W88": [3.48, 0.48, 10.09], "W89": [7.26, 0.47, 5.88], "W90": [0.52, 7.71, 13.63], "W91": [-0.57, 11.21, 13.98], "W92": [7.05, 1.37, 9.52], "W93": [7.27, 9.52, 4.63], "W94": [8.06, -0.26, 2.46], "W95": [3.0, 10.92, 13.54], "W97": [-1.45, 11.75, 10.22], "W98": [1.87, 3.77, 9.53], "W99": [6.27, 2.81, 3.89], "W100": [1.35, 9.33, 10.49], "W101": [4.31, 9.06, 0.36], "W102": [3.49, 8.09, 6.18], "W103": [5.84, 11.88, 9.91], "W104": [3.48, 6.28, 11.87], "W105": [4.78, 7.3, 3.54], "W106": [-3.2, 12.49, 15.04], "W107": [5.95, 0.5, 12.82], "Sb108": [0.72, 4.46, 4.86]}}]}